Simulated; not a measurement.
{"formula": "In3AlSb4", "space_group": "P-43m", "property": "Mössbauer parameters", "of": {"nucleus": "121Sb"}, "method": {"name": "r²SCAN+rVV10", "program": "dft", "known_error": "In our tests its isomer shifts missed 16 measured ones by 0.5 mm/s on average, and its quadrupole couplings missed 83 measured ones of various elements, three of them Sb's, by 10% in the median."}, "notes": ["The parameters are for atoms at rest. Velocities are for the γ ray of 37.13 keV. The coupling is eQVzz, for the ground level's tabulated quadrupole moment Q of −543 mb (Stone, IAEA, INDC(NDS)-0833, 2021).", "The isomer shift is against InSb, from the density at the nucleus by a straight line that is fitted to the measured shifts of 16 sites. In our tests that line put InSb itself at +0.47 mm/s, and not at zero. How well it ranks similar crystals hasn't been tested.", "Spin–orbit coupling is left out, which can move the gradients at and beside In and Sb. In our tests it moved some heavy elements' by next to nothing, and Bi's in Bi₂Se₃ by over half.", "The remaining notes are on the crystal's structure and ground state.", "Without spin–orbit coupling, a narrow gap in r²SCAN+rVV10 of a compound of Sb, Te, Hg or Tl can be too wide as well as too narrow.", "With spin–orbit coupling a gap in r²SCAN+rVV10 is usually too narrow, so it needn't be nearer the real one than the gap without."], "values": {"sites": {"Sb": {"isomer_shift_mm_per_s": 0.74, "quadrupole_coupling_mm_per_s": 1.12, "Vzz_1e21_V_per_m2": -2.56, "asymmetry": 0, "Vzz_axis": "along ⟨111⟩ (towards a neighbouring Al)"}}}, "structure": {"cell": {"a": 6.427}, "sites": [["In", "3c", 0, 0.5, 0.5], ["Al", "1a", 0, 0, 0], ["Sb", "4e", 0.2415, 0.2415, 0.2415]], "relaxed_in": "r²SCAN+rVV10", "starting_structure": "an ordered model of a disordered alloy, made by putting other elements into a structure from the Materials Project or the Crystallography Open Database and relaxing it with the learned potential PET-OMat"}, "ground_state": {"method": "r²SCAN+rVV10", "program": "dft", "energy_above_hull_meV_per_atom": 6, "magnetic_order": "none"}, "notes_on_the_results": {"notes": ["By Löwdin's projections, Sb's valence shell holds 1.45 s and 3.55 p electrons, of which the p orbital along the axis of Vzz holds 1.19 electrons, and the two across it 1.18 each on average. These counts move charge from anions to cations, so they compare only between sites with like neighbours, and to about 0.03 electron. In our tests an imbalance of under 0.2 electron followed the gradient poorly. In a few test crystals an s electron was worth about −19 mm/s of shift, and a p electron +1.", "The remaining notes are on the crystal's structure and ground state.", "Another structure of this formula, one built by analogy with a form of In₃GaSb₄, in space group I-42m, lies 5 meV per atom below the crystal."]}, "run_times": {"this_property": ["r²SCAN+rVV10 single point with electric field gradients (8 atoms, 128 k-points): 8 s on 4 vCPUs (AMD EPYC).", "r²SCAN+rVV10 single point (8 atoms, 128 k-points): 10 s on 4 vCPUs (AMD EPYC).", "Together these used 72 vCPU-seconds."]}}